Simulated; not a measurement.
{"formula": "Co2Mn0.75Hf0.25Sn", "space_group": "Fm-3m", "property": "random alloy", "of": {"alloy": "Co2Mn1-xHfxSn", "x": 0.25}, "method": {"name": "r²SCAN on a special quasirandom cell of 64 atoms, at 0 K and without the entropy of mixing", "program": "The DFT code, and icet 4.0 for the arrangement", "known_error": "We have no test on such alloys, and in our tests on eight alloys of two metals, the mixing energy missed the measured or fitted one by 17 meV per atom on average, and by 48 in Cu–Au."}, "notes": ["In our tests on metals, r²SCAN made strong magnets' moments 14% too large on average, and gave moments to many that have no magnetic order, which can also shift a mixing energy.", "The cell holds only 4 Hf atoms, so it is a rough stand-in for a random alloy.", "The distances are means over each shared site's 8 nearest atoms.", "r²SCAN puts the magnetic metals Cr, Fe and Co too low in energy beside many of their compounds, so one that has been made can seem unstable, most of all where that element is among its competing phases. In our tests, the formation energies of CoSb, Co₂P, Zr₂Co, HfCo₂, FeGe, FeSi and Cr₃Si lay about 0.1 to 0.2 eV per atom above measured ones, but those of Pt's alloys with Cr or Fe (CrPt₃, FePt, FePt₃ and Fe₃Pt) lay about as far below. r²SCAN puts grey tin, the reference for Sn, about 0.1 eV per atom too far below white tin, the metal (against the real difference in Mehl et al., arXiv:2010.07168). So a metal's formation energy can be about 0.1 eV too high for each Sn atom, as our fit to measured intermetallics also finds, with a wide scatter. That changes its energy above the hull only where elemental Sn is a competing phase."], "structure": {"cell": {"a": 6.025}, "sites": [["Co", "8c", 0.25, 0.25, 0.25], [{"Mn": 0.75, "Hf": 0.25}, "4a", 0, 0, 0], ["Sn", "4b", 0.5, 0.5, 0.5]], "relaxed_in": "r²SCAN", "starting_structure": "one between the relaxed Co2MnSn and Co2HfSn, both begun in the structure of Co2MnSn, which is a measured one from the Crystallography Open Database"}, "values": {"mixing_energy_meV_per_atom": 16.8, "interaction_parameter_eV_per_shared_site": 0.358, "formation_energy_eV_per_atom": -0.18, "net_spin_moment_μB_per_atom": 1.07, "mean_sizes_of_spin_moments_in_atomic_spheres_μB": {"Co": 1.04, "Hf": 0.2, "Mn": 3.47}, "density_g_per_cm3": 9.79, "volume_Å3_per_atom": 13.67, "volume_above_vegards_law_percent": 0.4, "mean_nearest_neighbour_distances_Å": {"Co–Mn": 2.6, "Co–Hf": 2.63}}, "ground_state": {"method": "r²SCAN", "program": "dft", "energy_above_hull_meV_per_atom": 17}, "notes_on_the_results": {"notes": ["The mixing energy takes the end members on the cell's own k-points, and would be 16.6 meV per atom with them on their usual meshes. In our tests on small cells of metals, the k-points left errors of up to 4 meV per atom in the mixing energy.", "The cell's spins were started in the ferromagnetic order that was found for Co2MnSn, but any on Hf as they lie in Co2HfSn. No other start was tried, so a lower state may exist, and a real alloy's spins may be disordered. The mixing energy is taken from each end member's own lowest state, which for Co2HfSn is ferromagnetic.", "Of its spins, 1 of the 1 on Hf ended against the net moment, and none had turned over.", "The structure is the supercell's average, in Co2MnSn's symmetry, and the atoms lie up to 0.07 Å from its sites. A learned potential took the relaxation's first steps, and DFT finished it.", "The formation energy is relative to ferromagnetic fcc Co (lower in r²SCAN than its usual form), hcp Hf, antiferromagnetic δ-Mn (lower in r²SCAN than its usual form) and grey Sn."]}, "run_times": {"this_property": ["r²SCAN single point, 10 runs (spin-polarised): from 4 s (4 atoms, 6×6×6 k-mesh) to 51 s (8 atoms, 864 k-points) on 4 vCPUs, summing to 3.0 min.", "r²SCAN relaxation, 4 runs (spin-polarised): from 6 s (4 atoms, 9×9×9 k-mesh, 4 steps) to 2.0 min (8 atoms, 392 k-points, 9 steps) on 4 vCPUs, summing to 2.9 min.", "r²SCAN relaxation (16 atoms, 200 k-points, spin-polarised, 5 steps): 18 s on 16 vCPUs (AMD EPYC).", "r²SCAN single point, 2 runs (spin-polarised, light settings): 29 s (4 atoms, 1,024 k-points) and 2.6 min (8 atoms, 512 k-points) on 4 vCPUs (Intel Xeon).", "r²SCAN single point with band energies (4 atoms, 16×16×16 k-mesh, bands at 145 k-points, spin-polarised): 16 s on 4 vCPUs (Intel Xeon 6975P-C).", "r²SCAN single point with density of states (4 atoms, 14×14×14 k-mesh, spin-polarised): 5 s on 16 vCPUs (AMD EPYC).", "r²SCAN+SOC single point with density of states (4 atoms, 14×14×14 k-mesh): 2.7 min on 4 vCPUs (AMD EPYC 9R45).", "The learned potential PET-OMat, first guess at the structure, which DFT may not use (4 atoms): 8 s on 4 vCPUs (Intel Xeon).", "r²SCAN single point, 11 runs: from 7 s (4 atoms, 6×6×6 k-mesh, spin-polarised) to 38 s (8 atoms, 720 k-points, spin-polarised) on 4 vCPUs (Intel Xeon), summing to 2.9 min.", "r²SCAN single point, 3 runs (spin-polarised): from 13 s (16 atoms, 256 k-points, light settings) to 11 min (64 atoms, 5×5×5 k-mesh) on 16 vCPUs (AMD EPYC), summing to 12 min.", "r²SCAN relaxation (4 atoms, 9×9×9 k-mesh, spin-polarised, 4 steps): 10 s on 4 vCPUs (Intel Xeon).", "r²SCAN relaxation, 6 runs (spin-polarised): from 10 s (4 atoms, 15×15×15 k-mesh, 4 steps) to 6.6 min (64 atoms, 48 k-points, 4 steps) on 16 vCPUs, summing to 7.9 min.", "r²SCAN single point with band energies, 2 runs (4 atoms, 15×15×15 k-mesh, spin-polarised): 15 s (bands at 11 k-points) and 33 s (bands at 132 k-points) on 4 vCPUs (Intel Xeon).", "The learned potential PET-OMat, relaxations of the shaken end members, with the choice of their supercell (64 atoms): 14 s on 4 vCPUs (Intel Xeon).", "icet and the learned potential PET-OMat, search for a special quasirandom structure, and its relaxation to start DFT from (64 atoms): 18 s on 4 vCPUs (Intel Xeon).", "Together these used 6.5 vCPU-hours.", "Of these, the runs added for a random alloy's supercell (methods run: r²SCAN, a learned potential) used 6.3 vCPU-hours.", "A calculation may also rest on runs that weren't added for it.", "Its runs, timed or not, include those on its pure end members."]}}